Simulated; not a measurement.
{"formula": "In2UTe3", "space_group": "C2/m", "property": "orbital make-up of the electronic states", "method": {"name": "r²SCAN+rVV10, with Löwdin's projections of the states", "program": "our DFT code", "known_error": "In our tests on 61 crystals, our DFT code and VASP agreed within 0.05 eV on a centre and 1 point on a share nine times in ten, but another choice of orbitals often changes a share by 10 to 60% of itself, and typically moves a centre by 0.1 eV, or by 0.3 for an early metal's d and 0.7 for a metal's p."}, "notes": ["Our DFT code projects the states on free atoms' orbitals, made orthogonal by Löwdin's method, and our own script averages over energy, so counts and shares are approximate.", "A shell's centre is the mean energy of the middle 80% of its filled states, over all its element's atoms, and its marks are the means around their 10% and 90% points. Its count includes its share of the bonds, so a formally empty shell has one too.", "Energies are from the Fermi level, and states are counted down to −12 eV, or −17 for In 5s, In 5p, U 6d, Te 5s and Te 5p. A shell may have gaps between its marks, so its centre is a mean and needn't be a level. Weight in a distant band can pull a mark far out, and the centre too.", "In reality the 5f states of U are much changed by spin–orbit coupling and by correlation, which are left out, so their figures are only a rough guide.", "Densities of states are of both spins, and are converged to about 5%, except beside narrow peaks and in dips. Those at the Fermi level are averaged over about 0.1 eV, so beside a steep edge they take in its tail.", "The rest of the states lies in shells that aren't named, such as most elements' outer s, or in no orbital, as between the atoms. Most metals' empty p shells aren't projected on, so their neighbours' counts and shares take in part of that weight.", "The d shell of U is wide enough to take in part of the neighbours' states, so its weight in the filled states and at the Fermi level can be too high.", "These states are calculated without spin–orbit coupling, which would split In 5p and Te 5p.", "The remaining notes are on the crystal's structure and ground state.", "A partly filled 5f shell has several states in r²SCAN, and a calculation can end in one that is up to 0.1 eV per atom above the lowest, with another gap and another ranking of the magnetic orders. In our tests, r²SCAN's volumes for metals with moments on uranium ran from 4% too small to 7% too large.", "DFT can miss strong correlation in the 5f bands of uranium, so the real states at the Fermi level may be quite different.", "r²SCAN+rVV10 can give a metal moments that are too large, or that the real one lacks, and can choose the wrong order."], "caution": "The crystal's structure or ground state is in some doubt; see the notes after the results.", "values": {"filled_shells": {"In 5s": {"electrons_per_atom": 1.8, "centre_eV": -3.49, "lower_mark_eV": -5.9, "upper_mark_eV": -0.4}, "In 5p": {"electrons_per_atom": 1.2, "centre_eV": null, "lower_mark_eV": null, "upper_mark_eV": -1.4}, "U 6d": {"electrons_per_atom": 2.4, "centre_eV": null, "lower_mark_eV": null, "upper_mark_eV": -0.5}, "U 5f": {"electrons_per_atom": 3.0, "centre_eV": -0.76, "lower_mark_eV": -2.1, "upper_mark_eV": -0.3}, "Te 5s": {"electrons_per_atom": 1.7, "centre_eV": -11.04, "lower_mark_eV": -11.5, "upper_mark_eV": -9.0}, "Te 5p": {"electrons_per_atom": 4.3, "centre_eV": -2.65, "lower_mark_eV": -4.7, "upper_mark_eV": -1.2}}, "states_at_the_fermi_level_per_eV_per_atom": 0.43, "mean_states_per_eV_per_atom_in_ranges_from_the_fermi_level": {"−1.5 to 0 eV": 0.67, "−0.3 to 0 eV": 0.6, "0 to 0.3 eV": 0.4, "0 to 1.5 eV": 0.6}, "shares_at_the_fermi_level_percent": {"U 5f": 31, "Te 5p": 24, "In 5s": 24, "U 6d": 13, "In 5p": 5, "Te 5s": 1, "the rest": 2}, "states_at_the_fermi_level_per_eV_per_atom_of_its_element": {"In 5s": 0.31, "In 5p": 0.061, "U 6d": 0.34, "U 5f": 0.79, "Te 5s": 0.01, "Te 5p": 0.21}}, "structure": {"cell": {"a": 7.812, "b": 13.272, "c": 8.229, "beta": 107.24}, "sites": [["In", "2a", 0, 0, 0], ["In", "2d", 0, 0.5, 0.5], ["In", "4g", 0, 0.3403, 0], ["U", "4h", 0, 0.1697, 0.5], ["Te", "4i", 0.2212, 0, 0.7198], ["Te", "8j", 0.2442, 0.1768, 0.2646]], "relaxed_in": "r²SCAN+rVV10", "starting_structure": "a calculated one from the Alexandria database"}, "ground_state": {"method": "r²SCAN+rVV10", "program": "our DFT code", "energy_above_hull_meV_per_atom": 94, "magnetic_order": "ferromagnetic", "kind_of_order_is_decided_in_this_method": false}, "notes_on_the_results": {"notes": ["Part of In 5p lies far down, among the s bands, which pull its lower mark down to −11.1 eV, and can pull its centre too, which comes out at −4.14 eV, so neither is given as a value.", "Part of U 6d lies far down, among the s bands, which pull its lower mark down to −10.5 eV, and can pull its centre too, which comes out at −3.40 eV, so neither is given as a value.", "Within 1.5 eV of the Fermi level the density of states, per eV and atom and averaged over about 0.1 eV, is highest (1.64) at +1.40 eV. Within 1.5 eV of the Fermi level it is lowest (0.10) at +0.50 eV.", "The remaining notes are on the crystal's structure and ground state.", "The ground state's moments on uranium are the spins alone, without the orbital moments that spin–orbit coupling brings. The real moments on uranium, and their order, may be quite different, and in many such metals they vanish.", "The magnetic order is undecided, since the lowest states are too close to rank with confidence."]}, "run_times": {"this_property": ["Our DFT code, r²SCAN+rVV10 single point with density of states (12 atoms, 180 k-points, 900-point k-mesh for the density of states, spin-polarised): 1.8 min on 16 vCPUs (AMD EPYC)."]}}